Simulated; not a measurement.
{"formula": "BaCa2(AsO4)2", "space_group": "R-3", "property": "Bader charges", "method": {"name": "r²SCAN, with Bader's analysis of the density", "program": "our DFT code", "known_error": "In our tests on over 100 crystals, our DFT code's and VASP's mean charges of an element differed by 0.01 e in the median, and by about 0.3 e at most, in perchlorates, where our DFT code's match a calculation with all the electrons."}, "notes": ["A Bader charge is not an oxidation state: in a salt it's usually smaller, and in an alloy it also counts how the atoms share the space.", "Our own script averages the atoms' charges, and gives any maximum of the density on a bond between two like atoms of a non-metal or metalloid to those atoms.", "The remaining notes are on the crystal's structure and ground state.", "The gap in r²SCAN is typically 20 to 30% too narrow, by our tests."], "values": {"mean_charges_e": {"Ba": 1.64, "Ca": 1.65, "As": 2.78, "O": -1.31}, "mean_basin_volumes_Å3": {"Ba": 22.3, "Ca": 12.0, "As": 7.5, "O": 14.3}}, "structure": {"cell": {"a": 5.529, "c": 19.916}, "sites": [["Ba", "3a", 0, 0, 0], ["Ca", "6c", 0, 0, 0.2009], ["As", "6c", 0, 0, 0.4111], ["O", "6c", 0, 0, 0.3266], ["O", "18f", 0.0118, 0.4243, 0.227]], "relaxed_in": "r²SCAN", "starting_structure": "a calculated one, made by putting other elements into a structure from the Materials Project or the Crystallography Open Database and relaxing it with the learned potential PET-OMat"}, "ground_state": {"method": "r²SCAN", "program": "our DFT code", "energy_above_hull_meV_per_atom": 19, "magnetic_order": "none"}, "run_times": {"this_property": ["Our DFT code, r²SCAN single point with Bader charges (13 atoms, 245 k-points): 17 s on 4 vCPUs (AMD EPYC)."]}}